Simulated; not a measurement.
{"step": "SiIN(CH3)2* → N(CH3)2* + SiI*", "face": "Mo₃Si(110)", "about": "Part of a network of reactions for the thermal atomic layer deposition of Mo3Si on itself. The slab was cut from the crystal at rev-vdW-DF2's lattice (a = 4.891 Å), and is 6.7 Å thick, with its lowest 44% of atoms held and Si outermost. In rev-vdW-DF2 it had the lowest surface energy of 15 endings of 5 low-index faces that aren't polar, each in its smallest cell, at chemical potentials midway between those of the film's equilibria with its two neighbouring solids. In rev-vdW-DF2's tests of this slab with Cl, CO and an adatom, a finer k-mesh than the energies' moved an energy of adsorption by up to 0.008 eV (0.5%), a wider cell (where the site was the same) by 0.005 eV (0.3%), and more held layers by 0.05 eV (3.1%), where the percentages are of those energies' mean size.", "method": "Plane-wave PAW DFT in our DFT code. rev-vdW-DF2 made the structures and vibrations, from starts that learned potentials proposed, and r²SCAN+rVV10, optB88-vdW and RPBE are single points on those structures. optB88-vdW is close kin to rev-vdW-DF2, so their agreement shows little, and RPBE has no dispersion, so it binds large fragments too weakly. A star marks what is adsorbed. Each fragment is alone in its cell on a clean face, where a film that grows is crowded and rough. Energies are electronic, with no zero-point energy unless they say so. The slab is Mo48Si24, with its lowest 32 atoms held, in a cell of 1.35 nm² by 25 Å, with a dipole correction. Its k-mesh is 2×2 shifted for structures and 3×3 shifted for energies, which are extrapolated from a Gaussian smearing of 0.2 eV. Each energy had a search for lower electronic states. rev-vdW-DF2's also tested for a magnet, and the other methods have spin only where it found one. Wavenumbers are with the slab held still, so by the reduced mass the stretch of a bond to one of its atoms is too low, by up to about half where that atom is much the lighter. Reactants and products are each at their lowest found, and apart, from runs that aren't among those timed here. Atoms count as bonded within 1.22 times the sum of their covalent radii plus 0.1 Å, and hollows of different stacking aren't told apart.", "search": "The learned potential PET-MAD began 18 scans and 40 guesses with the bonds half made, and refined the lowest, which it also tried at 24 other places. Another learned potential climbed from 32 copies of the lowest tops. DFT tried 1 of the lowest paths, and a lower one may exist. Moves between sites and conformers are taken to be faster than the step. One calculator jumped between all these structures, which is the likely cause of any warning on its trajectory's energy.", "known_errors": ["Against 15 barriers of small molecules on Ru, Rh, Ir and NiAl, derived from measurements (three are those of functionals that match molecular beams, one of them RPBE), the mean absolute error was 0.41 eV (46% of the mean size) in rev-vdW-DF2, 0.50 (55%) in r²SCAN+rVV10, 0.35 (39%) in optB88-vdW and 0.16 (18%) in RPBE. On average rev-vdW-DF2 put the 7 from the gas 0.56 eV (77%) too low, the 5 splittings on the surface 0.29 eV (31%) too low and the 3 recombinations 0.28 eV (22%) too high. In rev-vdW-DF2, 29 differences between them of over 0.2 eV (0.87 on average) were 58% off, and 86% had the right sign. So rev-vdW-DF2 missed our pass mark (0.2 eV and 25%, with differences under 50% off and 85% right in sign). RPBE met it. Trends between faces are barely tested. No measured case had a halogen, a precursor or a large ligand, or was on Mo or a silicide.", "A random 162 steps were searched again on PET-MAD alone, about three times as hard and from another seed. In rev-vdW-DF2 its top was over 0.1 eV lower (about 14% of a typical barrier) in 24, and that much higher in 11. Only 10 of the lower ones were converged saddles that lead to the products, and those were at most 0.5 eV lower.", "As a test of the program alone, VASP made r²SCAN+rVV10 single points on the same structures for 1099 steps of smaller fragments without spin. Its barriers differed from our DFT code's by a mean 0.004 eV (0.6% of their mean size), and by at most 0.03."], "outcome": "The top is a saddle that was converged on DFT's forces, with a negative curvature along its mode. DFT relaxations from its two sides gave the structures before and after it. Those could stop at 0.05 eV/Å, so either may be a shelf and no true minimum.", "top_above_the_reactants_eV": {"rev-vdW-DF2": 0.65, "r²SCAN+rVV10": 0.66, "optB88-vdW": 0.75, "RPBE": 0.62, "range": "0.13 eV, 19% of their mean size (0.10 eV without RPBE)"}, "reaction_energy_eV": {"rev-vdW-DF2": 0.28, "r²SCAN+rVV10": 0.29, "optB88-vdW": 0.33, "RPBE": 0.18, "range": "0.15 eV, 56% of their mean size (0.05 eV without RPBE)", "signs": "agree"}, "rates": {"about": "By transition-state theory, at kT/h over the highest in free energy of the top and the two sides, with no tunnelling, diffusion or count of equivalent paths. Where two fragments meet, a constant is per site, and is to be multiplied by both coverages. The adsorbate's atoms vibrate harmonically on a rigid slab, with imaginary modes and those under 50 cm⁻¹ raised to that, which understates the entropy of what is loosely bound.", "°C": [200, 300, 400], "forward": {"rev-vdW-DF2_zero_point_change_to_the_top_eV": -0.06, "rev-vdW-DF2_prefactor_over_the_top_at_300_°C_per_s": "4.4e+13", "log10_rate_constant_per_s": {"rev-vdW-DF2": [7.3, 8.5, 9.3], "r²SCAN+rVV10": [7.2, 8.3, 9.2], "optB88-vdW": [6.2, 7.6, 8.5], "RPBE": [7.6, 8.7, 9.5], "range": [1.4, 1.1, 1.0], "range_without_RPBE": [1.1, 0.9, 0.8]}}, "backward": {"rev-vdW-DF2_zero_point_change_to_the_top_eV": -0.03, "rev-vdW-DF2_prefactor_over_the_top_at_300_°C_per_s": "1.8e+13", "log10_rate_constant_per_s": {"rev-vdW-DF2": [9.6, 10.2, 10.7], "r²SCAN+rVV10": [9.5, 10.2, 10.7], "optB88-vdW": [9.1, 9.8, 10.4], "RPBE": [8.8, 9.6, 10.2], "range": [0.8, 0.6, 0.5], "range_without_RPBE": [0.5, 0.4, 0.3]}}}, "in_rev-vdW-DF2": {"apart": {"SiIN(CH3)2*": "N to 1 Mo; Si to 2 Mo and 1 Si", "N(CH3)2*": "N to 1 Mo and 1 Si", "SiI*": "Si to 2 Mo and 2 Si"}, "along_the_path": {"before": {"eV_against_the_top_on_the_structures_mesh": -0.43, "parting_N5–Si10_Å": 1.93, "bonded": "N to 1 Si; Si to 3 Mo and 2 Si"}, "top": {"eV_against_the_top_on_the_structures_mesh": 0.0, "parting_N5–Si10_Å": 2.84, "bonded": "N to 1 Si; Si to 3 Mo and 3 Si"}, "after": {"eV_against_the_top_on_the_structures_mesh": -0.32, "parting_N5–Si10_Å": 3.99, "bonded": "N to 1 Mo and 1 Si; Si to 3 Mo and 3 Si"}}, "at_the_top": {"bonds_to_the_slab_Å": {"N5–Si(s)": [1.79], "Si10–Mo(s)": [2.42, 2.72, 2.72], "Si10–Si(s)": [2.55, 2.79, 2.87]}, "own_bonds_Å": {"C1–N5": 1.46, "N5–C6": 1.46, "Si10–I11": 2.54}, "bader_charge_e": -0.84, "bader_charges_e": {"C1": 0.32, "N5": -1.39, "C6": 0.33, "Si10": 0.24, "I11": -0.39}, "work_function_eV": {"clean": 4.7, "with_it": 4.53}, "d_band_centre_of_the_bonded_atoms_when_clean_eV": -0.36, "largest_move_of_a_slab_atom_Å": 0.19, "wavenumbers_cm-1": "116i 22 35 74 85 108 117 156 196 216 256 272 291 393 518 927 1036 1067 1110 1144 1225 1383 1404 1416 1429 1430 1449 2871 2879 2939 2946 2988 3000", "structure_Å": "C1 0.00 0.00 2.87; H2 1.05 -0.14 3.20; H3 -0.65 -0.03 3.76; H4 -0.08 0.99 2.40; N5 -0.41 -1.04 1.92; C6 -0.41 -2.36 2.53; H7 0.60 -2.69 2.81; H8 -1.04 -2.35 3.44; H9 -0.84 -3.10 1.83; Si10 -2.91 -0.26 0.82; I11 -3.88 -0.55 3.14; Si(s) -0.16 -0.75 0.18; Mo(s) -2.19 -1.50 -1.50; Mo(s) -4.23 -0.08 -1.55; Mo(s) -1.74 1.28 -0.63; Si(s) -4.15 2.11 0.01; Si(s) -4.25 -2.29 0.04"}}, "run_times": ["a search for a fragment's poses with the learned potential PET-MAD (83 atoms): 488 s on 16 vCPUs (AMD EPYC).", "a search for a step's saddles with the learned potential PET-MAD (83 atoms): 859 s on 16 vCPUs (Intel Xeon).", "rev-vdW-DF2 search for a saddle and its ends in our DFT code, with the learned potential PET-MAD choosing the steps (83 atoms): 558 s on 16 vCPUs (AMD EPYC).", "rev-vdW-DF2 relaxation of a slab in our DFT code (72 atoms): 31 s on 16 vCPUs (AMD EPYC).", "rev-vdW-DF2 single point on a slab in our DFT code, with a search for lower electronic states, 3 runs (72 to 83 atoms): 15 to 598 s each on 16 vCPUs (AMD EPYC, Intel Xeon).", "r²SCAN+rVV10 single point on a slab in our DFT code, with a search for lower electronic states, 2 runs (72 to 83 atoms): 108 to 993 s each on 16 vCPUs (AMD EPYC, Intel Xeon).", "optB88-vdW single point on a slab in our DFT code, with a search for lower electronic states, 2 runs (72 to 83 atoms): 43 to 256 s each on 16 vCPUs (AMD EPYC, Intel Xeon).", "RPBE single point on a slab in our DFT code, with a search for lower electronic states, 2 runs (72 to 83 atoms): 35 to 47 s each on 16 vCPUs (AMD EPYC).", "searches for saddles and their ends with a learned potential, and not DFT (83 atoms): 39 s on one shared H100.", "rev-vdW-DF2 force constants of an adsorbate by finite differences in our DFT code, 2 runs (83 atoms): 552 to 1,132 s each on 16 vCPUs (AMD EPYC, Intel Xeon)."]}